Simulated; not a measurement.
{"formula": "Ba2In2O5", "space_group": "I-42m", "property": "electric field gradients and quadrupole couplings", "method": {"name": "r²SCAN", "program": "dft", "known_error": "In our tests on 74 crystals, 83 quadrupole couplings of various elements lay typically 10% from the measured ones, and within 25% four times in five, though small ones can be far off."}, "notes": ["The gradients are for atoms at rest. Vzz is the tensor's principal value of largest size. A coupling is the size of eQVzz/h, for the isotope's tabulated quadrupole moment Q (Stone, IAEA, INDC(NDS)-0833, 2021). A site's number counts its element's sites in the structure's order.", "Spin–orbit coupling is left out, which can move the gradients at and beside In. In our tests it moved some heavy elements' by next to nothing, and Bi's in Bi₂Se₃ by over half.", "The remaining notes are on the crystal's structure and ground state.", "The gap of an oxide of Zn, Cd, In or tetravalent Sn in r²SCAN is often half the real one."], "caution": "Some of these results are doubtful; see the notes after them.", "values": {"sites": {"Ba": {"Vzz_1e21_V_per_m2": 7.92, "asymmetry": 0.13, "isotope": "137Ba", "quadrupole_coupling_size_MHz": 45.2, "highest_NQR_line_MHz": 22.7}, "In": {"Vzz_1e21_V_per_m2": 12.1, "asymmetry": 0.97, "Vzz_axis": "at right angles to c (towards a neighbouring O)", "isotope": "115In", "quadrupole_coupling_size_MHz": 225, "highest_NQR_line_MHz": 34.5}, "O1": {"Vzz_1e21_V_per_m2": 8.93, "asymmetry": 0.0, "isotope": "17O", "quadrupole_coupling_size_MHz": 5.53, "highest_NQR_line_MHz": 1.66}, "O2": {"Vzz_1e21_V_per_m2": 8.27, "asymmetry": 0.58, "isotope": "17O", "quadrupole_coupling_size_MHz": 5.12, "highest_NQR_line_MHz": 1.45}}}, "structure": {"cell": {"a": 5.813, "c": 9.261}, "sites": [["Ba", "4c", 0, 0.5, 0], ["In", "4e", 0, 0, 0.2228], ["O", "2a", 0, 0, 0], ["O", "8i", 0.2252, 0.2252, 0.3172]], "relaxed_in": "r²SCAN", "starting_structure": "a calculated one from the Alexandria database"}, "ground_state": {"method": "r²SCAN", "program": "dft", "energy_above_hull_meV_per_atom": 71, "magnetic_order": "none"}, "notes_on_the_results": {"notes": ["By Löwdin's projections, In's p orbital along the axis of Vzz holds 0.40 electrons, and the two across it 0.43 each on average. These counts move charge from anions to cations, so they compare only between sites with like neighbours, and to about 0.03 electron. In our tests an imbalance of under 0.2 electron followed the gradient poorly.", "Where the asymmetry is near 1, Vzz's sign and axis say little.", "The remaining notes are on the crystal's structure and ground state.", "Another structure of this formula, one from the Materials Project in space group Ima2, lies 70 meV per atom below the crystal."]}, "run_times": {"this_property": ["r²SCAN single point with electric field gradients (9 atoms, 245 k-points): 10 s on 4 vCPUs (AMD EPYC).", "r²SCAN single point (9 atoms, 245 k-points): 11 s on 4 vCPUs (AMD EPYC).", "Together these used 84 vCPU-seconds."]}}